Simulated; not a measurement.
{"formula": "DyPdGa", "space_group": "Pnma", "property": "orbital make-up of the electronic states", "method": {"name": "r²SCAN, with Löwdin's projections of the states", "program": "our DFT code", "known_error": "In our tests on 61 crystals, our DFT code and VASP agreed within 0.05 eV on a centre and 1 point on a share nine times in ten, but another choice of orbitals often changes a share by 10 to 60% of itself, and typically moves a centre by 0.1 eV, or by 0.3 for an early metal's d and 0.7 for a metal's p."}, "notes": ["Our DFT code projects the states on free atoms' orbitals, made orthogonal by Löwdin's method, and our own script averages over energy, so counts and shares are approximate.", "A shell's centre is the mean energy of the middle 80% of its filled states, over all its element's atoms, and its marks are the means around their 10% and 90% points. Its count includes its share of the bonds, so a formally empty shell has one too.", "Energies are from the Fermi level, and states are counted down to −12 eV, or −17 for Dy 5d, Ga 4s and Ga 4p. A shell may have gaps between its marks, so its centre is a mean and needn't be a level. Weight in a distant band can pull a mark far out, and the centre too.", "Densities of states are of both spins, and are converged to about 5%, except beside narrow peaks and in dips. Those at the Fermi level are averaged over about 0.1 eV, so beside a steep edge they take in its tail.", "The rest of the states lies in shells that aren't named, such as most elements' outer s, or in no orbital, as between the atoms. Most metals' empty p shells aren't projected on, so their neighbours' counts and shares take in part of that weight.", "The d shell of Dy is wide enough to take in part of the neighbours' states, so its weight in the filled states and at the Fermi level can be too high.", "The remaining notes are on the crystal's structure and ground state.", "Dy is calculated as trivalent, with its 4f electrons held in the core, so their moment and levels are left out. Its PAW file is pslibrary's, regenerated with an added f projector that was set by agreement with VASP."], "caution": "The crystal's structure or ground state is in some doubt; see the notes after the results.", "structure": {"cell": {"a": 6.928, "b": 4.45, "c": 7.547}, "sites": [["Dy", "4c", 0.0174, 0.25, 0.2002], ["Pd", "4c", 0.2853, 0.25, 0.9065], ["Ga", "4c", 0.1793, 0.25, 0.5781]], "relaxed_in": "r²SCAN", "starting_structure": "a calculated one from the Materials Project"}, "values": {"filled_shells": {"Dy 5d": {"electrons_per_atom": 2.0, "centre_eV": -2.53, "lower_mark_eV": -6.3, "upper_mark_eV": -0.4}, "Pd 4d": {"electrons_per_atom": 9.2, "centre_eV": -3.6, "lower_mark_eV": -4.6, "upper_mark_eV": -2.5}, "Ga 4s": {"electrons_per_atom": 1.2, "centre_eV": -6.64, "lower_mark_eV": -8.1, "upper_mark_eV": -2.0}, "Ga 4p": {"electrons_per_atom": 2.3, "centre_eV": -2.49, "lower_mark_eV": -5.0, "upper_mark_eV": -0.4}}, "states_at_the_fermi_level_per_eV_per_atom": 0.54, "mean_states_per_eV_per_atom_in_ranges_from_the_fermi_level": {"−1.5 to 0 eV": 0.51, "−0.3 to 0 eV": 0.52, "0 to 0.3 eV": 0.54, "0 to 1.5 eV": 0.57}, "shares_at_the_fermi_level_percent": {"Ga 4p": 40, "Dy 5d": 38, "Pd 4d": 11, "Ga 4s": 3, "the rest": 9}, "states_at_the_fermi_level_per_eV_per_atom_of_its_element": {"Dy 5d": 0.61, "Pd 4d": 0.18, "Ga 4s": 0.042, "Ga 4p": 0.64}}, "ground_state": {"method": "r²SCAN", "program": "our DFT code", "energy_above_hull_meV_per_atom": 0, "magnetic_order_without_4f_moments": "none"}, "notes_on_the_results": {"notes": ["Within 1.5 eV of the Fermi level the density of states, per eV and atom and averaged over about 0.1 eV, is highest (0.80) at +1.30 eV. Within 1.5 eV of the Fermi level it is lowest (0.28) at −1.45 eV.", "The remaining notes are on the crystal's structure and ground state.", "Learned potentials relaxed some other structures of this formula and put them higher, and DFT didn't calculate them, so one may still be lower."]}, "run_times": {"this_property": ["Our DFT code, r²SCAN single point with density of states (12 atoms, 200 k-points, 1,350-point k-mesh for the density of states): 39 s on 16 vCPUs (AMD EPYC)."]}}